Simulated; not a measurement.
{"formula": "MgNi4O8", "space_group": "R-3m", "property": "surface energy and band edges", "of": {"face": "(0 0 0 1)", "terminations": ["4 O, with 4 Ni at 0.99 Å beneath it as cut", "Mg, with 4 O at 1.45 Å beneath it as cut"]}, "method": {"name": "r²SCAN+U (U = 2.4 eV on Ni) on a slab", "program": "dft"}, "notes": ["The cut breaks 10.9 Mg–O (2.08 Å) bonds per nm², for the two new faces together.", "The slab's two sides differ, so its energy and stress are their means, and any pair of numbers is in the order of the terminations.", "With a U, the d or f electrons at a face may have several states, and no other was sought.", "The slab is bare and stoichiometric. A learned potential (PET-OMat) chose its cut.", "The remaining notes are on the crystal's structure and ground state.", "In our tests on oxides of divalent Mn or Ni, the gap in r²SCAN with a U was mostly too narrow, by up to 1.8 eV.", "r²SCAN+U can choose the wrong magnetic order, or give one to a crystal that really has none."], "caution": "Some of these results are doubtful; see the notes after them.", "values": {"mean_surface_energy_J_per_m2": null, "ionisation_energy_eV": null, "electron_affinity_eV": null}, "structure": {"cell": {"a": 5.65, "c": 14.648}, "sites": [["Mg", "3a", 0, 0, 0], ["Ni", "3b", 0, 0, 0.5], ["Ni", "9d", 0.5, 0, 0.5], ["O", "6c", 0, 0, 0.2312], ["O", "18h", 0.154, 0.846, 0.098]], "relaxed_in": "r²SCAN+U (U = 2.4 eV on Ni)", "starting_structure": "a calculated one from the Materials Project", "slab": {"atoms": 130, "thickness_A": 24.4, "surface_cell": {"a": 5.65, "b": 9.79, "gamma": 90.0}}}, "ground_state": {"method": "r²SCAN+U", "program": "dft", "energy_above_hull_meV_per_atom": 55, "magnetic_order": "antiferromagnetic"}, "notes_on_the_results": {"notes": ["As cut, the slab has an electric field inside, from a polar cut or from charge that passes between its sides, and it wasn't relaxed. Another termination of this face needn't have one. Such a field tilts a slab's levels, and makes its energy depend on its thickness. So its figures are unreliable, and none is given as a value."], "on_the_method": {"known_error": "None applies, since it gives no value."}}, "run_times": {"this_property": ["The learned potential PET-OMat, first guess at the structure, which DFT may not use (26 atoms): 9 s on 4 vCPUs (Intel Xeon).", "The learned potential PET-OMat, screening and relaxations of candidate slabs, 5 runs: from 68 s (at most 96 atoms, 1 face) to 4.8 min (at most 200 atoms, 6 faces) on 16 vCPUs, summing to 12 min.", "r²SCAN+U single point, 3 runs (spin-polarised): from 35 s (26 atoms, 5×5×5 k-mesh) to 12 min (78 atoms, 100 k-points, cell with vacuum) on 16 vCPUs, summing to 18 min.", "r²SCAN+U single point (26 atoms, 800 k-points, spin-polarised): 6 s on one H100 GPU.", "r²SCAN+U single point, 2 runs (26 atoms, spin-polarised): 61 s (105 k-points) and 66 s (120 k-points) on 4 vCPUs (Intel Xeon).", "r²SCAN+U relaxation in a fixed cell, 7 runs (spin-polarised, cell with vacuum): from 1.9 min (52 atoms, 49 k-points, 3 steps) to 8.1 min (130 atoms, 12 k-points, 6 steps) on 16 vCPUs (AMD EPYC), summing to 32 min.", "r²SCAN+U single point, 13 runs (spin-polarised): from 47 s (52 atoms, 16 k-points, cell with vacuum) to 26 min (130 atoms, 60 k-points, cell with vacuum) on 16 vCPUs (AMD EPYC), summing to 75 min.", "HSE06 single point with band energies (26 atoms, 24 k-points, bands at 3 k-points, spin-polarised): 65 s on 16 vCPUs (AMD EPYC).", "r²SCAN+U single point with band energies, 2 runs (26 atoms, bands at 1 k-point, spin-polarised): 14 s (24 k-points) and 61 s (72 k-points) on 4 vCPUs (AMD EPYC).", "HSE06 single point, 3 runs (spin-polarised, cell with vacuum): from 8.0 min (78 atoms, 6 k-points) to 9.9 min (52 atoms, 16 k-points) on 16 vCPUs (AMD EPYC), summing to 26 min.", "r²SCAN+U single point with band energies, 2 runs (130 atoms, 15 k-points, spin-polarised, cell with vacuum): 7.7 min (bands at 18 k-points) and 11 min (bands at 22 k-points) on 16 vCPUs (AMD EPYC).", "Together these used 49 vCPU-hours and 6 s of an H100.", "These runs were for 4 cuts of its faces together."]}}